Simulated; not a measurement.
{"formula": "Mg5In", "space_group": "Cmmm", "property": "optical response and colour of a metal", "method": {"name": "r²SCAN", "program": "dft", "known_error": "In our tests on 21 metals, its reflectance near 633 nm missed the measured one by 4 percentage points in the median, but by 19 to 28 in copper, TiN and AuAl₂, and in an earlier test by 38 in VN."}, "notes": ["The spectrum is that of independent particles, without local fields or spin–orbit coupling. The free electrons' damping isn't calculated, but taken as 0.1 eV. The transitions between bands are smeared by 0.1 eV, and their lifetimes, which would smooth peaks and dips, are left out.", "A reflectance is a flat surface's at normal incidence, and the colour is that of its mirror reflection in daylight. They and ε are means over polarisations. The film is free-standing and has that mean ε, and the sunlight is AM1.5G. The sphere is far smaller than the wavelength, and a value for a range is a mean over photon energy.", "The lowest plasmon is taken as the first energy at which ε₁ rises through zero with an ε₂ under 2, or under 5 if that zero is sharp. The strongest peak of energy loss can lie far higher. Over 8 eV ε₁ often grazes zero, so the plasmon can be many eV wide, and another zero could have counted. Its energy hasn't been tested against measurement."], "structure": {"cell": {"a": 4.462, "b": 13.35, "c": 4.513}, "sites": [["Mg", "2a", 0, 0, 0], ["Mg", "4i", 0, 0.3338, 0], ["Mg", "4j", 0, 0.1639, 0.5], ["In", "2c", 0.5, 0, 0.5]], "relaxed_in": "r²SCAN", "starting_structure": "a calculated one from the Alexandria database"}, "values": {"unscreened_plasma_energy_of_free_electrons_eV": 7.57, "least_unscreened_plasma_energy_over_polarisations_eV": 7.51, "polarisation_of_plasmon_and_onset": "none, as they are those of the mean ε", "lowest_plasmon_eV": 11.22, "interband_onset_eV": null, "reflectance_percent": {"450 nm": 87, "550 nm": 86, "633 nm": 87, "650 nm": 87}, "permittivity_at_633_nm": {"ε1": -31, "ε2": 13}, "interband_ε2": {"0.5 eV": 86, "0.75 eV": 78, "1 eV": 56, "1.25 eV": 46, "1.5 eV": 32, "2 eV": 12, "3 eV": 4.0, "5 eV": 0.77}, "plasmonic_quality_−ε1/ε2_at_633_nm": 2.3, "colour_CIELAB": {"L*": 95, "a*": 0, "b*": 0, "C*": 0}, "sunlight_absorbed_by_an_opaque_piece_percent": 13, "daylight_through_a_10_nm_film_percent": 20, "width_of_hyperbolic_range_eV": 0.0, "absorption_of_a_small_sphere_in_water_um2_per_um3": {"400 to 700 nm": 5.9, "700 to 1350 nm": 1.4}, "mean_interband_ε2_from_800_to_2500_nm": 59}, "ground_state": {"method": "r²SCAN", "program": "dft", "energy_above_hull_meV_per_atom": 10, "magnetic_order": "none"}, "notes_on_the_results": {"notes": ["The free electrons' plasma energy is 7.57 eV (7.6 along a, 7.5 along b and 7.6 along c). With the transitions between bands, the lowest plasmon lies at 11.22 eV, where the mean ε₁ rises through zero and ε₂, with the free electrons' part, is 0.07.", "The mean ε₂ of the transitions between bands is already over 1 at 0.3 eV, the lowest energy that is looked at, so no onset is given. But it falls under 1 higher up. Counting only energies below 5 eV, it stays there longest from 4.63 eV, and that stretch lasts up to 20 eV, as far as is looked. A clear window, in which it stays under 1 just above the plasmon, is looked for only where the plasmon lies under 5 eV.", "At 633 nm, depending on the polarisation, it reflects 86% along a, 88% along b and 88% along c, a contrast of 3 points by the unrounded values.", "The absorption of a small sphere of it in water has no strong, clear peak between 0.5 and 5 eV, but rises to 243 μm² per μm³ by 5 eV. The sphere's plasmon needs ε₁ near −3.5 and a small ε₂."]}, "run_times": {"this_property": ["r²SCAN single point with independent-particle optics (6 atoms, 480 k-points, 240-point k-mesh for the optics, 74 bands, k·p interpolation between the k-points): 58 s on 4 vCPUs (AMD EPYC)."]}}